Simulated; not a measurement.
{"formula": "LiTlPaS3", "space_group": "Cmcm", "property": "effective masses", "method": {"name": "r²SCAN without spin–orbit coupling or phonons, as the bare bands' conductivity masses, averaged over each edge's carriers at 300 K", "program": "The DFT code and BoltzTraP2 26.3.1"}, "notes": ["A carrier's mass is the harmonic mean over directions.", "The distance to the next band is the least at one k-point, among the states within 0.1 eV of the edge.", "The masses are averaged over magnetic domains.", "Spin–orbit coupling splits a degenerate valence top, and can make the holes' density-of-states mass lighter.", "The moments are held in their order, which a real crystal may have lost at 300 K. Another order, even of nearly the same energy, can halve or double a heavy mass.", "Values are capped at 50 mₑ. A heavier mass is only rough, and the interpolation's noise can make it far too light.", "In reality an actinide's 5f bands are much changed by spin–orbit coupling and by correlation, which are left out, so the figures for any edge that is made of them are only a rough guide.", "The remaining notes are on the crystal's structure and ground state.", "Few compounds of Pa have been made, so a missing competing phase is likelier than usual.", "A partly filled 5f shell has several states in r²SCAN, and a calculation can end in one that is up to 0.1 eV per atom above the lowest, with another gap and another ranking of the magnetic orders.", "r²SCAN puts the filled 5f levels of protactinium too high and the empty ones too low, so the real gap may be much wider than r²SCAN's.", "The ground state's two gaps alone don't show whether spin–orbit coupling has inverted the bands.", "With spin–orbit coupling a gap in r²SCAN is usually too narrow, unless the bands are inverted, so it needn't be nearer the real one than the gap without.", "r²SCAN can choose the wrong magnetic order, or give one to a crystal that really has none."], "caution": "Some of these results are doubtful; see the notes after them.", "structure": {"cell": {"a": 4.124, "b": 13.685, "c": 10.712}, "sites": [["Li", "4c", 0, 0.4539, 0.25], ["Tl", "4c", 0, 0.732, 0.25], ["Pa", "4a", 0, 0, 0], ["S", "4c", 0, 0.052, 0.25], ["S", "8f", 0, 0.3744, 0.0509]], "relaxed_in": "r²SCAN", "starting_structure": "a calculated one from the Open Quantum Materials Database"}, "values": {"electron_mass_mₑ": 6.0, "electron_masses_by_direction_mₑ": {"along a": 5.3, "along b": 5.5, "along c": 7.7}, "electron_density_of_states_mass_mₑ": 9.1, "effective_density_of_conduction_states_at_300_K_per_cm3": 6.9e+20, "distance_to_the_next_conduction_band_of_its_spin_eV": 0.0, "hole_mass_mₑ": "over 50", "hole_masses_by_direction_mₑ": {"along b": "over 50", "along a": "over 50", "along c": "over 50"}, "hole_density_of_states_mass_mₑ": 26, "effective_density_of_valence_states_at_300_K_per_cm3": 3.4e+21, "distance_to_the_next_valence_band_of_its_spin_eV": 0.0}, "ground_state": {"method": "r²SCAN", "program": "dft", "energy_above_hull_meV_per_atom": 15, "magnetic_order": "antiferromagnetic"}, "notes_on_the_results": {"notes": ["Holes: 68 mₑ along b, 150 along a and 260 along c, with a harmonic mean of 120. Their density-of-states mass, with all bands and valleys, is 26.4 mₑ. Two bands of one spin meet at the edge, to within 5 meV.", "The gap of these bands, 0.76 eV, is well under HSE06's, 2.31, so their edges may be other states than the real ones, or have other shapes.", "The magnetic cell is twice as large as the crystal's primitive cell. That folds the bands, so the next band can be the same one, brought from another wavevector.", "The remaining notes are on the crystal's structure and ground state.", "The ground state's moments on protactinium are the spins alone, without the orbital moments that spin–orbit coupling brings. The real moments on protactinium, and their order, may be quite different, or they may vanish."], "on_the_method": {"known_error": "We have no test on magnets or on bands as narrow as its electrons' and holes', whose masses depend strongly on the functional, and whose real carriers often hop as small polarons."}}, "run_times": {"this_property": ["r²SCAN single point with band energies, 6 runs (24 atoms, 72 k-points, spin-polarised): from 35 s (bands at 2 k-points) to 3.1 min (bands at 320 k-points) on 16 vCPUs, summing to 11 min.", "BoltzTraP2, band interpolation and Boltzmann transport (24 atoms, 22 bands, 476 irreducible k-points): 5 s on 4 vCPUs (AMD EPYC).", "Together these used 2.8 vCPU-hours."]}}